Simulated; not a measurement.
{"formula": "TlInCl4", "space_group": "I4_1/amd", "property": "orbital make-up of the electronic states", "method": {"name": "r²SCAN+rVV10, with Löwdin's projections of the states", "program": "our DFT code", "known_error": "In our tests on 61 crystals, our DFT code and VASP agreed within 0.05 eV on a centre and 1 point on a share nine times in ten, but another choice of orbitals often changes a share by 10 to 60% of itself, and typically moves a centre by 0.1 eV, or by 0.3 for an early metal's d and 0.7 for a metal's p."}, "notes": ["Our DFT code projects the states on free atoms' orbitals, made orthogonal by Löwdin's method, and our own script averages over energy, so counts and shares are approximate.", "A shell's centre is the mean energy of the middle 80% of its filled states, over all its element's atoms, and its marks are the means around their 10% and 90% points. Its count includes its share of the bonds, so a formally empty shell has one too.", "Energies are from the valence-band top, and states are counted down to −17 eV. A shell may have gaps between its marks, so its centre is a mean and needn't be a level. Weight in a distant band can pull a mark far out, and the centre too.", "The shares of the highest filled and the lowest empty state are means over any states that are degenerate with them. Those within 0.3 eV can differ, since a flatter band nearby can outweigh that state.", "The rest of the states lies in shells that aren't named, such as most elements' outer s, or in no orbital, as between the atoms.", "These states are calculated without spin–orbit coupling, which would split In 5p and Tl 6p.", "The remaining notes are on the crystal's structure and ground state.", "Without spin–orbit coupling, the gap in r²SCAN+rVV10 of a halide of Tl or Pb is typically about 10% too narrow.", "With spin–orbit coupling a gap in r²SCAN+rVV10 is usually too narrow, so it needn't be nearer the real one than the gap without."], "caution": "The crystal's structure or ground state is in some doubt; see the notes after the results.", "values": {"filled_shells": {"Tl 6s": {"electrons_per_atom": 2.0, "centre_eV": -2.4, "lower_mark_eV": -4.3, "upper_mark_eV": -0.2}, "Tl 6p": {"electrons_per_atom": 0.7, "centre_eV": null, "lower_mark_eV": null, "upper_mark_eV": -1.3}, "In 5s": {"electrons_per_atom": 0.8, "centre_eV": -6.48, "lower_mark_eV": -14.3, "upper_mark_eV": -4.0}, "In 5p": {"electrons_per_atom": 1.3, "centre_eV": null, "lower_mark_eV": null, "upper_mark_eV": -1.9}, "Cl 3p": {"electrons_per_atom": 5.4, "centre_eV": -1.53, "lower_mark_eV": -3.5, "upper_mark_eV": -0.8}}, "shares_within_0.3_eV_of_the_valence_band_top_percent": {"Cl 3p": 61, "Tl 6s": 36, "In 5p": 1, "the rest": 2}, "shares_within_0.3_eV_of_the_conduction_band_bottom_percent": {"In 5s": 43, "Cl 3p": 25, "Tl 6p": 21, "In 5p": 1, "Tl 6s": 1, "the rest": 10}, "shares_of_the_highest_filled_state_percent": {"Cl 3p": 61, "Tl 6s": 37, "the rest": 1}, "shares_of_the_lowest_empty_state_percent": {"In 5s": 41, "Tl 6p": 25, "Cl 3p": 23, "In 5p": 1, "the rest": 10}}, "structure": {"origin_choice": 2, "cell": {"a": 9.977, "c": 8.402}, "sites": [["Tl", "4a", 0, 0.75, 0.125], ["In", "4b", 0, 0.25, 0.375], ["Cl", "16h", 0, 0.0622, 0.2017]], "relaxed_in": "r²SCAN+rVV10", "starting_structure": "a calculated one from the Alexandria database"}, "ground_state": {"method": "r²SCAN+rVV10", "program": "our DFT code", "energy_above_hull_meV_per_atom": 88, "magnetic_order": "none"}, "notes_on_the_results": {"notes": ["Part of Tl 6p lies far down, among the s bands, which pull its lower mark down to −14.5 eV, and can pull its centre too, which comes out at −4.60 eV, so neither is given as a value.", "Part of In 5p lies far down, among the s bands, which pull its lower mark down to −14.7 eV, and can pull its centre too, which comes out at −6.30 eV, so neither is given as a value.", "The remaining notes are on the crystal's structure and ground state.", "Another structure of this formula, one built by analogy with a form of TlGaCl₄, in space group Pnma, lies 23 meV per atom below the crystal."]}, "run_times": {"this_property": ["Our DFT code, r²SCAN+rVV10 single point with density of states (12 atoms, 4×4×4 k-mesh, 9×9×9 k-mesh for the density of states): 18 s on 16 vCPUs (Intel Xeon)."]}}